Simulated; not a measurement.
{"formula": "Cs2PdF6", "space_group": "Fm-3m", "property": "large polarons", "method": {"name": "r²SCAN, by Fröhlich's model and Feynman's solution of it, from the band masses, the Born charges and the vibrations at Γ", "program": "dft", "known_error": "In our tests on six simple semiconductors and halides, the electrons' coupling lay within 20% of the value that follows from measurements in five (listed by Devreese, arXiv:cond-mat/0004497) and was half of it in CuCl (whose measured phonon we took from memory), and holes, edges of d or f bands and compounds of Pb, Bi or Po weren't tested."}, "notes": ["Masses are in electron masses, at the polar phonons' energy from each band edge, and α is the Fröhlich coupling. The model leaves out short-range forces, which can trap a carrier whatever its α.", "The remaining notes are on the crystal's structure and ground state.", "In our tests on compounds of Rh, Ir, Pd, Pt or Au with oxygen or a halogen, the gap in r²SCAN was typically 30 to 50% narrower than HSE06's, which may itself be too wide."], "caution": "Some of these results are doubtful; see the notes after them.", "values": {"electron_frohlich_coupling": 12.2, "electron_polaron_binding_meV": null, "electron_polaron_mass_m_e": null, "hole_frohlich_coupling": 18.5, "hole_polaron_binding_meV": null, "hole_polaron_mass_m_e": null, "mean_longitudinal_polar_phonon_meV": 20}, "structure": {"cell": {"a": 9.012}, "sites": [["Cs", "8c", 0.25, 0.25, 0.25], ["Pd", "4a", 0, 0, 0], ["F", "24e", 0.213, 0, 0]], "relaxed_in": "r²SCAN", "starting_structure": "a measured one from the Crystallography Open Database"}, "ground_state": {"method": "r²SCAN", "program": "dft", "energy_above_hull_meV_per_atom": 0, "magnetic_order": "none"}, "notes_on_the_results": {"notes": ["ε∞ is 2.28 and ε₀ is 4.91, and 1/ε∞ − 1/ε₀, as a mean over directions, is 0.236. The longitudinal polar modes that screen most lie between 14 and 76 meV. One mean stands for them only roughly.", "Electrons, at X: the conductivity mass is 3.4, and α uses ⟨√m⟩² = 3.4. Summed over the polar modes, α is 12.17, and with a mean phonon of 20 meV the length √(ħ/2mω) is 7.5 Å. The polaron is bound by 364 meV, and its mass is 1100. The polaron's binding and mass count as no value, since so strongly coupled a carrier may well trap itself and hop, which a large polaron's model doesn't describe.", "Holes, at Γ: the conductivity mass is 9.3, and α uses ⟨√m⟩² = 8.0, over 3 bands. Summed over the polar modes, α is 18.54, and with a mean phonon of 20 meV the length √(ħ/2mω) is 4.9 Å. The polaron is bound by 771 meV, and its mass is 19000. The bands' mixing, which is left out, would make the polaron heavier. By direction and band, the masses run from about 3.4 to 12 or more, so one mass stands for them only roughly. The polaron's binding and mass count as no value, since so strongly coupled a carrier may well trap itself and hop, which a large polaron's model doesn't describe."]}, "run_times": {"this_property": ["r²SCAN DFPT Γ-point phonons, permittivity and Born charges with their ground state (9 atoms, 5×5×5 k-mesh, further k-points of its own for the field's response): 18 s on 16 vCPUs (AMD EPYC).", "r²SCAN single point with band energies, 2 runs (9 atoms, 4×4×4 k-mesh): 8 s (bands at 56 k-points) and 8 s (bands at 49 k-points) on 4 vCPUs (AMD EPYC).", "Together these used 5.9 vCPU-minutes."]}}